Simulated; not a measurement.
{"material": "amorphous Ta₈₆Nb₁₄ oxide", "nominal_atomic_percent": {"Nb": 4.0, "O": 71.43, "Ta": 24.57}, "how_its_cells_were_made": "The learned potential PET-MAD-S 1.6 cooled 6 melts of about 98 atoms (starting temperature 4000 to 4400 K) at 87 to 98 K/ps, with its pressure corrected to DFT's, to 45% of their starting temperature, and then to 300 K in a few ps. VASP, in r²SCAN+rVV10 without spin, then relaxed each glass's atoms and volume at 0 K. Springs kept the hot anions from pairing. So fast a quench leaves more disorder than a real glass has, and the composition may really crystallise or unmix.", "cell": "Number 5 of 6. One cell's values scatter about the glass's.", "atoms_in_the_cell": {"Nb": 4, "O": 70, "Ta": 24}, "structure": {"method": "A learned potential's quench, last relaxed in r²SCAN+rVV10 by our DFT code.", "cubic_cell_side_angstrom": 11.074, "positions_angstrom": {"Nb": [[4.94, 3.02, 5.14], [3.8, 9.4, 5.06], [9.99, 5.21, 6.11], [4.49, 8.81, 8.8]], "O": [[7.29, 10.98, 2.38], [0.62, 10.91, 10.64], [7.77, 4.18, 10.51], [9.6, 6.91, 7.59], [9.16, 10.99, 9.79], [1.59, 7.7, 2.67], [4.21, 7.05, 9.3], [6.53, 2.19, 4.59], [7.29, 6.54, 9.01], [7.28, 7.94, 0.32], [0.05, 6.62, 5.54], [10.42, 1.06, 2.01], [6.69, 10.61, 10.86], [1.53, 2.96, 2.63], [1.16, 6.11, 8.54], [3.41, 6.05, 6.64], [2.34, 5.2, 4.23], [0.78, 4.36, 6.45], [6.7, 8.36, 2.94], [9.8, 0.72, 6.4], [1.13, 1.84, 5.31], [2.86, 6.71, 0.42], [8.73, 1.25, 3.92], [3.84, 0.75, 1.21], [7.42, 7.69, 6.18], [8.05, 3.63, 2.87], [6.91, 1.02, 7.03], [3.57, 10.22, 9.74], [8.48, 9.75, 4.46], [8.29, 5.95, 1.6], [2.62, 10.77, 5.48], [3.3, 4.45, 9.12], [8.88, 9.62, 7.4], [2.49, 7.88, 4.98], [10.85, 9.64, 3.38], [9.86, 4.47, 7.94], [8.69, 5.6, 4.79], [2.24, 9.66, 1.07], [9.26, 9.74, 1.22], [5.65, 10.16, 5.15], [3.74, 9.4, 3.23], [10.73, 4.23, 4.3], [6.3, 9.06, 8.49], [0.22, 9.21, 5.78], [3.47, 1.51, 8.28], [3.5, 2.7, 3.86], [0.12, 9.05, 8.64], [3.81, 9.04, 7.18], [4.44, 1.31, 6.04], [5.08, 7.74, 5.11], [4.14, 6.75, 2.81], [5.98, 1.74, 9.6], [5.48, 3.46, 7.04], [10.44, 4.14, 1.73], [0.16, 7.97, 10.87], [4.8, 8.84, 0.84], [8.8, 3.34, 6.03], [1.92, 1.94, 0.49], [2.9, 3.34, 6.29], [9.07, 8.35, 9.66], [5.72, 5.67, 0.06], [10.76, 2.9, 10.48], [8.02, 1.84, 0.78], [9.66, 5.8, 10.2], [5.09, 4.85, 4.74], [5.45, 2.48, 2.16], [8.52, 2.25, 8.9], [1.09, 0.38, 7.63], [10.32, 6.88, 3.17], [3.64, 4.03, 0.8]], "Ta": [[7.61, 6.08, 10.84], [7.95, 8.06, 7.97], [5.33, 1.8, 7.83], [2.41, 1.22, 6.6], [0.47, 7.95, 4.19], [8.31, 1.64, 5.83], [7.22, 2.02, 2.59], [9.36, 3.78, 9.56], [6.86, 8.8, 4.74], [3.96, 5.52, 10.6], [10.74, 7.09, 9.22], [3.45, 2.51, 1.85], [6.55, 9.34, 1.23], [7.67, 1.03, 10.23], [0.17, 2.52, 1.24], [3.19, 8.08, 1.78], [10.26, 9.63, 10.64], [2.35, 4.93, 7.53], [2.5, 11.07, 11.05], [9.35, 10.65, 2.94], [9.34, 5.22, 2.95], [3.87, 6.32, 4.62], [1.43, 3.58, 4.6], [10.7, 10.2, 7.15]]}}, "density": {"method": "The volume that VASP's r²SCAN+rVV10 gave after the learned potential's quench.", "known_error": "It was 4% from the measured density (root mean square) in 45 oxide glasses and dense films.", "g_per_cm3": 7.13}, "thermal_conductivity": {"method": "Calculated by the harmonic theory of Allen and Feldman, in r²SCAN+rVV10 without spin, by our plane-wave PAW DFT code. That relaxed the cell's atoms again at its volume, to 0.003 eV/Å, and found its force constants by perturbation theory, at 500 eV and Γ. They were interpolated to 4×4×4 wavevectors, with the long-ranged forces of the Born charges. A mode's diffusivity sums its couplings to the others by the heat flux, and we gave that sum's delta function a Gaussian's standard deviation of 1.1 meV, which is four spacings of the lower half of the modes. The modes have Bose–Einstein statistics, and the structure is frozen at every temperature. Anharmonicity, the long free paths of sound waves, any electrons' heat and a film's interfaces are left out.", "known_error": "It usually reads low, and it failed its check on films. For about 55 bulk oxide glasses at room temperature, it gave a median 0.8 of the measured value, and 0.65 to 1.1 for eight in ten. About a quarter of those were measured as diffusivities, which we multiplied by our own heat capacities. For 19 oxide and nitride films the median was 0.8 too, but that range was 0.5 to 1.6, and it predicted the changes between one laboratory's films no better than assuming none. In–Zn and In–Ga–Zn oxides read 0.45 to 0.75, and no oxide of Hf or Zr could be checked. Other temperatures are nearly unchecked, and the cold values can be much lower still, as Si₃N₄'s was at 100 K.", "at_300_k_w_per_m_k": 0.69, "along_x_y_and_z_at_300_k_w_per_m_k": [0.64, 0.708, 0.721], "by_temperature_w_per_m_k": {"100 K": 0.366, "150 K": 0.49, "200 K": 0.578, "250 K": 0.642, "300 K": 0.69, "400 K": 0.753, "500 K": 0.79, "600 K": 0.814}}, "dielectric_response": {"method": "Perturbation theory in r²SCAN+rVV10 by our DFT code, on a shifted 2×2×2 mesh, with the ions' part from the harmonic modes at Γ. One soft mode can dominate that part in a cell.", "known_error": "These weren't themselves checked against measurements. In 356 oxide cells both constants were a median 2% above those of a method in VASP, whose static constant erred by about 25% against measured oxides. That one was 1.6 to 1.8 times too high for five of nine films with much La or Zr, and only 0.4 to 0.6 of the four highest measured constants, those of Nb₂O₅, SrTa₂O₆, LaLuO₃ and a bismuth borate.", "electronic_dielectric_constant": 4.44, "static_dielectric_constant": 20.6, "mean_born_charges_e": {"Nb": 6.09, "O": -2.54, "Ta": 6.39}}, "run_times": ["r²SCAN+rVV10 relaxation, perturbation theory with a field and Allen–Feldman sums in our DFT code (98 atoms): 565 s on 16 vCPUs (AMD EPYC)."]}